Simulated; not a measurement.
{"formula": "Nb4Al2CN", "space_group": "P-3m1", "property": "plasma frequency and Fermi velocity", "method": {"name": "r²SCAN", "program": "The DFT code and BoltzTraP2 26.3.1", "known_error": "In our tests on 28 metals, its plasma frequencies missed the measured ones by 13% in the median and were mostly too high, most of all in the magnets Fe and FeSn, at 1.7 and 2.6 times the measured."}, "notes": ["BoltzTraP2 interpolated the bands from 216 irreducible k-points. The sums over the Fermi surface are at 300 K, without spin–orbit coupling. The plasma frequency is Drude's, unscreened. All electrons are taken to have one mean free path λ, which isn't calculated. Correlations that make electrons heavier are left out."], "values": {"plasma_frequency_eV": 3.65, "rms_fermi_velocity_1e5_m_per_s": 4.95, "resistivity_times_mean_free_path_1e-16_ohm_m2": 20.5, "lowest_plasma_frequency_eV": 1.56, "highest_plasma_frequency_eV": 4.33, "resistivity_times_mean_free_path_along_best_axis_1e-16_ohm_m2": 14.9, "resistivity_times_mean_free_path_along_worst_axis_1e-16_ohm_m2": 81.1}, "structure": {"cell": {"a": 3.045, "c": 14.195}, "sites": [["Nb", "2d", "1/3", "2/3", 0.0894], ["Nb", "2d", "1/3", "2/3", 0.4059], ["Al", "2d", "1/3", "2/3", 0.751], ["C", "1a", 0, 0, 0], ["N", "1b", 0, 0, 0.5]], "relaxed_in": "r²SCAN", "starting_structure": "a calculated one from the Open Quantum Materials Database"}, "ground_state": {"method": "r²SCAN", "program": "dft", "energy_above_hull_meV_per_atom": 82, "magnetic_order": "none"}, "notes_on_the_results": {"notes": ["The plasma frequency is 4.33 eV in the ab plane and 1.56 along c, with a root mean square of 3.65.", "The resistivity times λ is 14.9 × 10⁻¹⁶ Ω m² in the ab plane and 81.1 along c, with a harmonic mean of 20.5."]}, "run_times": {"this_property": ["r²SCAN single point with band energies (8 atoms, 441 k-points, bands at 100 k-points): 13 s on 4 vCPUs (AMD EPYC).", "r²SCAN single point with band energies, 2 runs (8 atoms, 441 k-points): 4 s (bands at 216 k-points) and 6 s (bands at 320 k-points) on 16 vCPUs (AMD EPYC).", "BoltzTraP2, band interpolation and Boltzmann transport, 2 runs (8 atoms, 6 bands): 5 s (100 irreducible k-points) and 6 s (216 irreducible k-points) on 4 vCPUs (AMD EPYC).", "Together these used 4.3 vCPU-minutes."]}}